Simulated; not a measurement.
{"subject": "Ge with B on 1.85% of the Ge sites (8.1×10²⁰ cm⁻³)", "series": ["Dopants on 1.85% of the Ge sites of Ge (8.1×10²⁰ cm⁻³)", "B in Ge"], "host": {"name": "Ge", "space_group": "Fd-3m", "conventional_vectors_ang": {"a": [5.676, 0.0, 0.0], "b": [0.0, 5.676, 0.0], "c": [0.0, 0.0, 5.676]}, "about": "Its lattice was relaxed beforehand in our DFT code, with r²SCAN. Its conduction edge is taken at L, whose valleys hold nearly all of its electrons, though at this lattice most of these methods put the valley at Γ a little lower.", "conduction_edge_at": "L", "valence_edge_at": "Γ"}, "cell": {"about": "One neutral dopant in a periodic cell with the undoped lattice, so the dopants form an ordered array, all of them substitutional, with no pairs, clusters or compensating defects. It doesn't show whether so much can be dissolved, or how much of it would be active in a real sample. In particular, one neutral dopant can't form a negative DX centre by taking another's electron.", "formula": "Ge53B", "nearest_dopants_apart_ang": 12.0, "vectors_ang": [[0.0, 8.515, 8.515], [8.515, 0.0, 8.515], [8.515, 8.515, 0.0]]}, "structure": {"method": "r²SCAN in VASP 6.6.1 (our patched build), on a k-mesh of 3×3×3, through Γ, with our own optimiser. PBEsol first relaxed 6 starts with no symmetry in a cell of 64 atoms: the dopant on its site, with its neighbours moved out or in, with a bond broken in either of two ways, and shaken. r²SCAN then relaxed the lowest few there, each with the symmetry that it nearly had, and the best once more with no symmetry and a bond stretched. The lowest, and up to three others that might be lower at this concentration, were then relaxed in this cell. A form with less symmetry is taken only if it's lower by about 0.03 eV. In r²SCAN, a dopant whose valence differs from the replaced atom's began with a moment, and unless one is given lost it, or was lower without it. A hybrid's own relaxation, which wasn't run, might trap a carrier that this leaves free.", "site": "Ge site, beside 4 Ge", "point_group": "-43m", "keeps_the_site's_symmetry": true, "dopant's_move_ang": 0.0, "bonds_ang": ["Ge 2.178", "Ge 2.178", "Ge 2.178", "Ge 2.178"], "the_replaced_atom's_bonds_ang": ["Ge 2.458", "Ge 2.458", "Ge 2.458", "Ge 2.458"], "atoms_near_the_dopant_ang": ["B 0.000 0.000 0.000", "Ge -1.257 1.257 1.257", "Ge 1.257 -1.257 1.257", "Ge -1.257 -1.257 -1.257", "Ge 1.257 1.257 -1.257", "Ge 2.797 2.797 -0.019", "Ge -2.797 -2.797 -0.019", "Ge 2.797 -0.019 2.797", "Ge 0.019 -2.797 2.797", "Ge -2.797 -0.019 -2.797", "Ge 0.019 2.797 -2.797", "Ge -0.019 2.797 2.797", "Ge -2.797 0.019 2.797", "Ge -2.797 2.797 0.019", "Ge -0.019 -2.797 -2.797", "Ge 2.797 0.019 -2.797", "Ge 2.797 -2.797 0.019"]}, "lattice_strain": {"method": "r²SCAN in VASP 6.6.1 (our patched build): the doped cell's stress, less the undoped cell's and corrected for the plane waves' cutoff and the forces left on its atoms, over the host's stiffness. This is the strain that would free the cell, to first order, averaged over the dopant's orientations. It includes the free carriers' own effect. The bands below are at the undoped lattice, and the gap's further change is the undoped host's under this strain, in r²SCAN.", "known_error": "Against measured lattices, for 17 dopants in Si, Ge, diamond, GaAs, GaSb and two oxides, the median error in the strain over the dopants' density was 0.25 Å³, or 9%, with every sign right, which passed our check. In those oxides, Nb's in SrTiO₃ was 1% too large, and Sn's in In₂O₃ 37% too small. It has no layered host.", "mean_linear_strain_percent": -0.576, "linear_strain_over_the_dopants'_density_ang3": -7.12, "gap's_further_change_eV": 0.059}, "bands": {"method": "Each method is a self-consistent run in VASP 6.6.1 (our patched build) on the structure above, with a Gaussian smearing of 0.08 eV and no spin–orbit coupling. Our own script unfolds its orbitals by projecting them on the host's Bloch states. A doped cell's band edge is where most of the weight of the host's edge state has gone, so the dopant's own states may lie in the gap beyond it. Where the dopant splits degenerate states, an edge or valley is the mean of those that fold onto one k-point of the cell. Changes are from the same cell with no dopant, and an edge's own shift is against the mean potential at the cores of the host's atoms beyond the dopant's neighbours. A share on an atom is that of the weight within all the atoms' spheres. Carriers count as free where over half of their orbital (or 35%, if that gives a whole number of them) lies on the host's few states nearest the edge, or nearly all on its nearest dozen, and the edge itself holds some. Two filled orbitals that share one such state evenly count as one. The plane waves reach 330 eV, with the PAW files B_GW and Ge_GW. The undoped host's Fermi surface for that many carriers comes from fine k-meshes of its primitive cell, in the same method, at 0 K, and gives the rigid bands' values. The unfolded band's shift and slope at 4 pairs of k-points then give the values with the dopant, and those with the same carriers in a uniform background in its place. Those points lie away from the array's Bragg planes, on HSE06's surface for the nearest of 0.5, 1, 2 or 3 carriers in the cell. An ordered array also slows an orbital just by mixing in the host's states that it folds nearby, as a random alloy wouldn't. So the slope is divided by that which the same mixture of up to 14 of the nearest would have in the rigid bands. The Fermi level and the edges keep the array's repulsion between those states, except among nearly level ones, whose mean is taken. The optical mass is ne²/ε₀ωp², with ωp unscreened, so a measured plasma edge lies lower by about √ε∞. It has no enhancement by phonons. None of these functionals has the carriers' dynamical screening, which narrows a real doped crystal's gap, and only the hybrid has part of their exchange. The absorption edge is the lowest vertical transition that the carriers don't block, whether or not it's allowed, with no excitons or band tails. The band that holds no carriers is taken to shift as its edge does. The array folds host states near the valence edge onto each other, and the dopant's self-consistent potential mixes them. The scattering potential is the root-mean-square matrix element between those that first become nearly level, about 0.47 eV from the edge and 0.64 Å⁻¹ apart, times the cell's volume. Where a second band is nearly level at the same wavevector, the mean includes the element with it too, which may be zero by symmetry. In the Born approximation the rate of scattering between them goes as its square. It isn't a mobility, and says nothing of scattering between other states. It's left out where the dopant mixes them strongly with further levels.", "known_error": "The masses missed our check against measured plasma energies: for 10 pairs of host and dopant, HSE06's median error was 32%, and the meta-GGAs' 19 to 34%. In HSE06, Mo in In₂O₃ got no mass, and counts as a miss. P in Ge was within 1%, Sn in In₂O₃ about 10% too light, C in GaAs 45% too heavy, and Nb in SrTiO₃ 65% too light. Two labs' masses for Al in ZnO themselves differ by a factor of 1.8. The rise of the absorption edge, or of the Fermi level over the valence edge, missed our check: for 10 donors in oxides and GaN, HSE06's was always above the measured one, by a median of 0.24 eV, or 82%, and the meta-GGAs' by 0.23 to 0.29 eV. It had the right order in 39 of the 41 pairs of one lab's samples that differ by over 0.05 eV. The gap's narrowing by carriers missed our check: for Si in β-Ga₂O₃ and Zn in GaAs, HSE06 gave only about 12% of that inferred from measurements, and the meta-GGAs about 5%. In our tests on F in ZnO and Al in Si, a cutoff of 620 eV with finer grids moved the meta-GGAs' change of gap, Fermi level and mass by at most 1%. For Al in 54 atoms of Si, a finer k-mesh moved HSE06's by 3%, 1% and under 1%. The array's shape matters. For 147 dopants in two shapes of cell, scaled to one concentration, r²SCAN's change of gap differed by a median of 0.012 eV (28% of it), and for one in ten by over 0.04 eV, or more than its own size. Between two shapes of cell, for 120 donors and acceptors in r²SCAN, the dopant's effect on the Fermi level differed by a median of 0.006 eV (2% of its depth), and for one in ten by over 0.04 eV (9%). Its effect on the mass differed by under 4% of the mass for nine in ten.", "HSE06, a screened hybrid": {"k_mesh": "2×2×2, through Γ", "spin": "It was run without spin.", "outcome": "Each dopant gives 1 free hole to the host's valence band, or 8.1×10²⁰ cm⁻³.", "undoped_gap_eV": 0.752, "gap_change_eV": -0.063, "conduction_edge": {"shift_eV": 0.027, "weight_kept_percent": 99, "on_the_dopant_percent": 1.5}, "valence_edge": {"shift_eV": 0.089, "weight_kept_percent": 99, "on_the_dopant_percent": 1.4}, "next_valleys": [{"band": "conduction", "at": "Γ", "from_the_edge_when_undoped_eV": -0.035, "change_eV": -0.006}, {"band": "conduction", "at": "0.81 of the way from Γ to X", "from_the_edge_when_undoped_eV": 0.318, "change_eV": 0.007}], "free_holes": {"with_the_dopant": {"fermi_level_below_the_valence_edge_eV": 0.361, "fermi_level_below_the_conduction_edge_eV": 1.05, "optical_mass_in_electron_masses": 0.291, "unscreened_plasma_energy_eV": 1.96}, "undoped_in_a_uniform_background": {"gap_change_eV": -0.022, "fermi_level_below_the_valence_edge_eV": 0.367, "absorption_edge's_rise_eV": 0.617, "optical_mass_in_electron_masses": 0.289, "unscreened_plasma_energy_eV": 1.97}, "undoped_with_rigid_bands": {"fermi_level_below_the_valence_edge_eV": 0.358, "absorption_edge's_rise_eV": 0.644, "optical_mass_in_electron_masses": 0.291, "unscreened_plasma_energy_eV": 1.96, "states_at_the_fermi_level_per_eV_cm3": 3.7e+21}}, "band_at_the_fermi_surface": {"slope_over_the_undoped_band's": 1.0, "at_each_pair_of_k_points": [1.0, 1.0, 1.0, 1.0], "with_only_the_seven_nearest_put_down_to_the_array": 1.0, "with_the_array's_own_slowing": 1.0, "weight_kept_percent": 99, "on_the_dopant_percent": 1.4, "mostly_in_its_shell": "p", "on_the_replaced_atom_when_undoped_percent": 1.9}, "scattering_potential_for_holes_eV_ang3": 8.0, "notes": ["It's given no absorption edge with the dopant, since the conduction band wasn't followed at that transition's k-point.", "In this method the undoped conduction band has another state 0.03 eV further into the gap than the edge that is followed, and so a narrower gap than is given."]}, "r²SCAN, a meta-GGA": {"k_mesh": "6×6×6, through Γ", "spin": "It was run without spin.", "outcome": "Each dopant gives 1 free hole to the host's valence band, or 8.1×10²⁰ cm⁻³.", "undoped_gap_eV": 0.448, "gap_change_eV": -0.031, "conduction_edge": {"shift_eV": 0.023, "weight_kept_percent": 99, "on_the_dopant_percent": 1.6}, "valence_edge": {"shift_eV": 0.054, "weight_kept_percent": 99, "on_the_dopant_percent": 1.4}, "next_valleys": [{"band": "conduction", "at": "Γ", "from_the_edge_when_undoped_eV": -0.062, "change_eV": -0.005}, {"band": "conduction", "at": "0.81 of the way from Γ to X", "from_the_edge_when_undoped_eV": 0.346, "change_eV": 0.007}], "free_holes": {"with_the_dopant": {"fermi_level_below_the_valence_edge_eV": 0.357, "fermi_level_below_the_conduction_edge_eV": 0.774, "optical_mass_in_electron_masses": 0.292, "unscreened_plasma_energy_eV": 1.96}, "undoped_in_a_uniform_background": {"gap_change_eV": 0.009, "fermi_level_below_the_valence_edge_eV": 0.363, "absorption_edge's_rise_eV": 0.663, "optical_mass_in_electron_masses": 0.289, "unscreened_plasma_energy_eV": 1.96}, "undoped_with_rigid_bands": {"fermi_level_below_the_valence_edge_eV": 0.364, "absorption_edge's_rise_eV": 0.666, "optical_mass_in_electron_masses": 0.288, "unscreened_plasma_energy_eV": 1.97, "states_at_the_fermi_level_per_eV_cm3": 3.7e+21}, "rigid_bands'_change_with_spin_orbit_coupling": {"fermi_level's_depth_eV": 0.09, "optical_mass_percent": 13}}, "band_at_the_fermi_surface": {"slope_over_the_undoped_band's": 0.99, "at_each_pair_of_k_points": [0.99, 0.99, 0.99, 0.99], "with_only_the_seven_nearest_put_down_to_the_array": 0.99, "with_the_array's_own_slowing": 0.98, "weight_kept_percent": 99, "on_the_dopant_percent": 1.4, "mostly_in_its_shell": "p", "on_the_replaced_atom_when_undoped_percent": 1.9}, "scattering_potential_for_holes_eV_ang3": 8.0, "notes": ["It's given no absorption edge with the dopant, since the conduction band wasn't followed at that transition's k-point.", "In this method the undoped conduction band has another state 0.06 eV further into the gap than the edge that is followed, and so a narrower gap than is given."]}, "TASK, a meta-GGA made for band gaps": {"k_mesh": "6×6×6, through Γ", "spin": "It was run without spin.", "outcome": "Each dopant gives 1 free hole to the host's valence band, or 8.1×10²⁰ cm⁻³.", "undoped_gap_eV": 0.785, "gap_change_eV": -0.044, "conduction_edge": {"shift_eV": 0.02, "weight_kept_percent": 98, "on_the_dopant_percent": 1.8}, "valence_edge": {"shift_eV": 0.065, "weight_kept_percent": 99, "on_the_dopant_percent": 1.3}, "next_valleys": [{"band": "conduction", "at": "Γ", "from_the_edge_when_undoped_eV": -0.077, "change_eV": -0.004}, {"band": "conduction", "at": "0.81 of the way from Γ to X", "from_the_edge_when_undoped_eV": 0.439, "change_eV": 0.006}], "free_holes": {"with_the_dopant": {"fermi_level_below_the_valence_edge_eV": 0.394, "fermi_level_below_the_conduction_edge_eV": 1.135, "optical_mass_in_electron_masses": 0.272, "unscreened_plasma_energy_eV": 2.03}, "undoped_in_a_uniform_background": {"gap_change_eV": 0.01, "fermi_level_below_the_valence_edge_eV": 0.4, "absorption_edge's_rise_eV": 0.706, "optical_mass_in_electron_masses": 0.27, "unscreened_plasma_energy_eV": 2.03}, "undoped_with_rigid_bands": {"fermi_level_below_the_valence_edge_eV": 0.401, "absorption_edge's_rise_eV": 0.708, "optical_mass_in_electron_masses": 0.269, "unscreened_plasma_energy_eV": 2.04, "states_at_the_fermi_level_per_eV_cm3": 3.4e+21}}, "band_at_the_fermi_surface": {"slope_over_the_undoped_band's": 0.99, "at_each_pair_of_k_points": [0.99, 0.99, 0.99, 0.99], "with_only_the_seven_nearest_put_down_to_the_array": 0.99, "with_the_array's_own_slowing": 0.99, "weight_kept_percent": 99, "on_the_dopant_percent": 1.4, "mostly_in_its_shell": "p", "on_the_replaced_atom_when_undoped_percent": 1.9}, "scattering_potential_for_holes_eV_ang3": 8.0, "notes": ["It's given no absorption edge with the dopant, since the conduction band wasn't followed at that transition's k-point.", "In this method the undoped conduction band has another state 0.08 eV further into the gap than the edge that is followed, and so a narrower gap than is given."]}, "LAK, a meta-GGA made for gaps and bonding": {"k_mesh": "6×6×6, through Γ", "spin": "It was run without spin.", "outcome": "Each dopant gives 1 free hole to the host's valence band, or 8.1×10²⁰ cm⁻³.", "undoped_gap_eV": 0.754, "gap_change_eV": -0.039, "conduction_edge": {"shift_eV": 0.026, "weight_kept_percent": 99, "on_the_dopant_percent": 1.6}, "valence_edge": {"shift_eV": 0.064, "weight_kept_percent": 99, "on_the_dopant_percent": 1.4}, "next_valleys": [{"band": "conduction", "at": "Γ", "from_the_edge_when_undoped_eV": 0.032, "change_eV": -0.014}, {"band": "conduction", "at": "0.81 of the way from Γ to X", "from_the_edge_when_undoped_eV": 0.3, "change_eV": 0.011}], "free_holes": {"with_the_dopant": {"fermi_level_below_the_valence_edge_eV": 0.351, "fermi_level_below_the_conduction_edge_eV": 1.067, "optical_mass_in_electron_masses": 0.301, "unscreened_plasma_energy_eV": 1.92}, "undoped_in_a_uniform_background": {"gap_change_eV": 0.004, "fermi_level_below_the_valence_edge_eV": 0.357, "absorption_edge's_rise_eV": 0.622, "optical_mass_in_electron_masses": 0.299, "unscreened_plasma_energy_eV": 1.93}, "undoped_with_rigid_bands": {"fermi_level_below_the_valence_edge_eV": 0.358, "absorption_edge's_rise_eV": 0.632, "optical_mass_in_electron_masses": 0.298, "unscreened_plasma_energy_eV": 1.94, "states_at_the_fermi_level_per_eV_cm3": 3.8e+21}}, "band_at_the_fermi_surface": {"slope_over_the_undoped_band's": 0.99, "at_each_pair_of_k_points": [0.99, 0.99, 0.99, 0.99], "with_only_the_seven_nearest_put_down_to_the_array": 0.99, "with_the_array's_own_slowing": 0.98, "weight_kept_percent": 99, "on_the_dopant_percent": 1.4, "mostly_in_its_shell": "p", "on_the_replaced_atom_when_undoped_percent": 1.9}, "scattering_potential_for_holes_eV_ang3": 7.0, "notes": ["It's given no absorption edge with the dopant, since the conduction band wasn't followed at that transition's k-point."]}, "agreement": "The methods agree on the number of free carriers. At the undoped lattice the gap narrows in HSE06, r²SCAN, TASK and LAK. Against the rigid bands', the optical mass changes by no more than 8% in HSE06, r²SCAN, TASK and LAK."}, "run_times": ["PBEsol relaxation of a doped cell in VASP, 6 runs (64 atoms): 227 to 596 s each on 8 vCPUs (AMD EPYC, Intel Xeon).", "r²SCAN relaxation of a doped cell in VASP (64 atoms): 468 s on 16 vCPUs (AMD EPYC).", "r²SCAN relaxation of a doped cell in VASP (64 atoms): 781 s on 32 vCPUs (AMD EPYC).", "r²SCAN relaxation of a doped cell in VASP (54 atoms): 418 s on 8 vCPUs (AMD EPYC).", "r²SCAN bands of the doped cell in VASP (54 atoms): 649 s on 16 vCPUs (AMD EPYC).", "r²SCAN stress of the doped cell in VASP (54 atoms): 668 s on 16 vCPUs (AMD EPYC).", "r²SCAN stress of the undoped cell in VASP (54 atoms): 548 s on 16 vCPUs (Intel Xeon).", "r²SCAN bands of the undoped cell in VASP (54 atoms): 612 s on 16 vCPUs (AMD EPYC).", "r²SCAN bands of the undoped cell with carriers in a uniform background in VASP (54 atoms): 536 s on 16 vCPUs (AMD EPYC).", "TASK bands of the doped cell in VASP (54 atoms): 861 s on 16 vCPUs (AMD EPYC).", "TASK bands of the undoped cell in VASP (54 atoms): 396 s on 16 vCPUs (AMD EPYC).", "TASK bands of the undoped cell with carriers in a uniform background in VASP (54 atoms): 630 s on 16 vCPUs (AMD EPYC).", "LAK bands of the doped cell in VASP (54 atoms): 558 s on 16 vCPUs (AMD EPYC).", "LAK bands of the undoped cell in VASP (54 atoms): 914 s on 16 vCPUs (AMD EPYC).", "LAK bands of the undoped cell with carriers in a uniform background in VASP (54 atoms): 804 s on 16 vCPUs (AMD EPYC).", "HSE06 bands of the doped cell in VASP (54 atoms): 1,189 s on 32 vCPUs (AMD EPYC).", "HSE06 bands of the undoped cell in VASP (54 atoms): 1,800 s on 32 vCPUs (AMD EPYC).", "HSE06 bands of the undoped cell with carriers in a uniform background in VASP (54 atoms): 1,578 s on 32 vCPUs (AMD EPYC)."]}